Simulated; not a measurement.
{"material": "amorphous Hf₅₄Sr₄₆ oxide", "family": "amorphous high-κ oxides", "design": {"base": "Hf", "second": "Sr", "second_percent": 46, "third": null, "third_percent": 0, "fourth": null, "fourth_percent": 0, "nitrogen": 0}, "nominal_atomic_percent": {"Hf": 21.26, "O": 60.63, "Sr": 18.11}, "method": "One cell of this glass, which learned potentials quenched from the melt and DFT then relaxed. One cell's values scatter about the glass's. Springs kept the hot anions from pairing. So fast a quench leaves more disorder than a real glass has, and the composition may really crystallise or unmix. VASP then calculated the cells in r²SCAN+rVV10 at one k-point, without spin. A cell counts as relaxed if no force is over 0.15 eV/Å. A learned potential proposes how the ions follow a strain or a field, and directions in which it slides are pinned. That can leave one cell's modulus a fifth too high. The moduli are Voigt's averages, an upper bound. Neighbours are counted within 1.32 times the cation's usual distance to its three nearest anions, and their means are over the cations. The mean bond length averages each kind of bond's median. The formation energy is from the elements' crystals and molecules, whose runs had their own cutoff and k-meshes, with no correction. The electrons' responses are plain r²SCAN's. The spectrum is of independent electrons on a finer mesh, with the empty bands raised by HSE06's shift. Tauc's line is fitted where α is 30,000 to 200,000 per cm, and no gap is given where it ends well below the cells' lowest transitions. The index is at 633 nm, from ε∞ in a finite field, with that spectrum's dispersion.", "check_against_measurements": {"summary": "Against measurements on dense films and bulk glasses of oxides and oxynitrides, this method's mean error, and its root-mean-square error in a change, were: density 1% low and 5% (45 cases); Young's modulus 18% low and 21% (29 cases); index 1% high and 3% (34 cases); dielectric constant κ 3% low and 37% (76 cases); Tauc gap 13% low and 23% (31 cases, and 1 with no value). Over amorphous materials of all sorts, they were 1% high and 2% for 50 bond lengths, and 1% high and 13% for 53 coordination numbers. No formation energy or thermal conductivity was compared.", "properties": {"density": {"bar": "met", "least_change_taken_as_resolved": "12%"}, "Young's modulus": {"bar": "missed, with an error in a change of 21% (23% among films), against a bar of 11% and 64% for predicting no change", "least_change_taken_as_resolved": "26%"}, "refractive index": {"bar": "missed, with an error in a change of 4.1% among films, against a bar of 3.5% and 19% for predicting no change", "least_change_taken_as_resolved": "7%"}, "dielectric constant κ": {"bar": "missed, with an error in a change of 37% (45% among films), against a bar of 15% and 90% for predicting no change", "least_change_taken_as_resolved": "57%"}, "Tauc gap": {"bar": "missed, with an error in a change of 23%, against a bar of 9% and 39% for predicting no change", "least_change_taken_as_resolved": "26%"}, "mean bond length": {"bar": "missed, with an error in a change of 2.7% among films, against a bar of 2% and 22% for predicting no change", "least_change_taken_as_resolved": "4%"}, "mean coordination number": {"bar": "missed, with an error in a change of 13% (15% among films), against a bar of 10% and 69% for predicting no change", "least_change_taken_as_resolved": "17%"}}}, "atoms_in_the_cell": {"Hf": 21, "O": 60, "Sr": 18}, "density_g_per_cm3": 6.736, "youngs_modulus_gpa": 81.864, "mean_coordination": 5.897, "mean_bond_length_angstrom": 2.291, "formation_energy_ev_per_atom": -3.519, "static_dielectric_constant": 13.826, "refractive_index": 1.887, "tauc_gap_ev": 5.179, "bulk_modulus_gpa": 75.239, "shear_modulus_gpa": 31.041, "electronic_dielectric_constant": 3.463, "hse06_gap_between_levels_at_gamma_ev": 4.803, "failures": [], "structure_from_the_learned_potential": {"cubic_cell_side_angstrom": 11.578, "positions_angstrom": {"Hf": [[6.537, 7.569, 11.236], [7.753, 10.94, 10.854], [6.685, 1.571, 4.566], [0.91, 6.702, 8.134], [2.43, 0.411, 9.941], [0.828, 0.919, 1.261], [10.062, 1.49, 6.436], [11.05, 0.241, 3.953], [6.94, 4.47, 2.08], [5.245, 7.159, 3.024], [4.391, 1.741, 1.092], [1.402, 6.17, 2.019], [3.131, 0.809, 3.858], [2.607, 6.75, 4.861], [7.287, 0.1, 7.507], [7.774, 6.618, 4.956], [7.193, 3.896, 7.332], [5.951, 10.564, 1.811], [10.336, 4.263, 8.013], [2.668, 6.905, 10.772], [8.243, 9.853, 4.695]], "O": [[8.405, 1.217, 10.787], [7.031, 8.294, 3.927], [4.828, 8.97, 2.378], [9.444, 10.115, 10.389], [6.337, 5.558, 3.828], [2.814, 10.58, 11.142], [0.2, 10.687, 0.885], [6.715, 10.698, 9.114], [2.396, 5.318, 0.448], [7.35, 9.876, 6.49], [9.028, 8.143, 5.6], [3.536, 6.135, 2.966], [3.107, 10.823, 4.999], [5.474, 3.466, 1.239], [11.516, 4.994, 9.453], [7.612, 2.923, 3.281], [0.851, 11.214, 9.008], [3.54, 11.541, 8.366], [8.357, 4.045, 0.823], [6.213, 9.526, 11.557], [3.718, 1.946, 10.779], [2.953, 2.188, 5.249], [6.148, 3.154, 5.719], [8.041, 10.679, 1.324], [10.776, 1.534, 2.162], [0.924, 1.625, 10.978], [9.245, 0.263, 7.795], [10.99, 2.166, 4.719], [11.323, 11.451, 5.863], [11.274, 2.498, 7.814], [6.717, 11.029, 3.662], [5.006, 1.765, 3.441], [1.376, 7.753, 0.518], [9.214, 5.779, 4.034], [11.338, 5.483, 6.786], [7.197, 5.866, 6.699], [4.086, 11.451, 2.09], [2.521, 1.973, 1.98], [8.505, 7.543, 11.405], [2.559, 5.68, 9.095], [5.831, 0.499, 6.103], [8.584, 4.4, 8.99], [2.118, 8.177, 9.189], [1.422, 7.787, 3.374], [9.074, 3.293, 6.561], [6.272, 6.352, 1.363], [3.133, 5.204, 5.984], [6.938, 1.965, 8.149], [1.271, 0.026, 3.197], [10.936, 7.708, 8.707], [1.134, 5.25, 3.928], [4.454, 7.542, 5.0], [5.556, 4.136, 8.461], [11.19, 5.599, 1.541], [6.376, 7.568, 9.275], [6.058, 0.677, 0.576], [9.935, 10.149, 3.605], [4.409, 7.544, 11.138], [1.514, 7.655, 6.368], [8.546, 0.595, 5.168]], "Sr": [[8.542, 8.387, 8.32], [11.064, 7.176, 4.85], [9.801, 5.581, 11.142], [6.766, 3.006, 10.396], [4.32, 4.013, 4.201], [1.646, 10.313, 6.925], [10.525, 0.862, 9.721], [4.561, 9.595, 9.664], [10.365, 3.958, 3.109], [0.312, 9.326, 10.339], [5.144, 9.828, 5.234], [4.744, 6.184, 7.781], [2.388, 9.551, 1.898], [8.458, 1.49, 1.55], [1.9, 3.756, 10.399], [1.193, 3.662, 5.759], [9.818, 9.15, 1.27], [4.453, 2.022, 7.336]]}}, "structure_relaxed_by_dft": {"cubic_cell_side_angstrom": 11.571, "positions_angstrom": {"Hf": [[6.569, 7.555, 11.23], [7.732, 10.925, 10.888], [6.688, 1.566, 4.531], [0.91, 6.676, 8.134], [2.429, 0.403, 9.95], [0.786, 0.914, 1.298], [10.074, 1.52, 6.398], [10.947, 0.215, 3.959], [6.926, 4.501, 2.07], [5.236, 7.168, 3.05], [4.383, 1.737, 1.105], [1.463, 6.114, 2.01], [3.094, 0.803, 3.849], [2.587, 6.742, 4.864], [7.234, 0.136, 7.586], [7.782, 6.636, 4.929], [7.179, 3.925, 7.314], [5.914, 10.545, 1.828], [10.313, 4.278, 7.98], [2.689, 6.869, 10.75], [8.236, 9.873, 4.675]], "O": [[8.377, 1.212, 10.767], [6.997, 8.304, 3.93], [4.785, 8.945, 2.343], [9.422, 10.11, 10.368], [6.34, 5.565, 3.826], [2.837, 10.539, 11.125], [0.205, 10.663, 0.885], [6.662, 10.709, 9.163], [2.543, 5.314, 0.477], [7.386, 9.958, 6.484], [8.989, 8.152, 5.628], [3.535, 6.111, 2.993], [3.105, 10.801, 4.979], [5.481, 3.449, 1.246], [11.496, 4.982, 9.42], [7.592, 2.958, 3.282], [0.849, 11.195, 9.006], [3.549, 11.544, 8.366], [8.326, 4.058, 0.792], [6.214, 9.499, 0.004], [3.683, 1.946, 10.787], [2.966, 2.185, 5.253], [6.155, 3.146, 5.707], [8.029, 10.673, 1.364], [10.701, 1.496, 2.176], [0.894, 1.583, 10.986], [9.198, 0.307, 7.731], [11.058, 2.175, 4.725], [11.305, 11.436, 5.863], [11.262, 2.506, 7.781], [6.661, 11.016, 3.691], [5.0, 1.761, 3.436], [1.387, 7.696, 0.522], [9.234, 5.861, 3.948], [11.305, 5.513, 6.761], [7.185, 5.88, 6.668], [4.06, 11.446, 2.108], [2.499, 1.966, 1.972], [8.525, 7.519, 11.517], [2.518, 5.629, 9.106], [5.867, 0.537, 6.116], [8.566, 4.415, 8.961], [2.138, 8.148, 9.163], [1.421, 7.768, 3.36], [9.052, 3.3, 6.521], [6.226, 6.364, 1.364], [3.136, 5.207, 6.007], [6.911, 2.013, 8.171], [1.223, 0.037, 3.214], [10.942, 7.694, 8.742], [1.138, 5.26, 3.947], [4.435, 7.557, 5.011], [5.544, 4.186, 8.446], [11.35, 5.314, 1.424], [6.485, 7.596, 9.26], [6.032, 0.649, 0.577], [9.984, 10.001, 3.636], [4.463, 7.479, 11.002], [1.502, 7.652, 6.369], [8.691, 0.592, 4.914]], "Sr": [[8.598, 8.422, 8.269], [11.053, 7.276, 4.846], [9.817, 5.561, 11.139], [6.737, 3.045, 10.387], [4.339, 4.006, 4.222], [1.634, 10.308, 6.913], [10.498, 0.839, 9.689], [4.56, 9.562, 9.638], [10.367, 3.953, 3.142], [0.332, 9.307, 10.338], [5.141, 9.831, 5.323], [4.744, 6.237, 7.791], [2.355, 9.546, 1.918], [8.411, 1.529, 1.536], [1.823, 3.749, 10.511], [1.208, 3.664, 5.763], [9.826, 9.142, 1.29], [4.435, 2.072, 7.334]]}}, "run_times": ["melt and quench on the learned potential PET-MAD-S 1.6 (with VASP's single points, to correct its pressure), 6 runs (99 atoms): 5,828 to 7,286 s each on 4 vCPUs (Intel Xeon).", "r²SCAN+rVV10 relaxation in VASP, 6 runs (99 atoms): 505 to 1,913 s each on 16 vCPUs (AMD EPYC, Intel Xeon).", "r²SCAN response to a field in VASP, 4 runs (99 atoms): 1,070 to 2,407 s each on 16 vCPUs (AMD EPYC, Intel Xeon).", "r²SCAN+rVV10 force constants in VASP, 4 runs (99 atoms): 557 to 856 s each on 16 vCPUs (AMD EPYC, Intel Xeon).", "r²SCAN+rVV10 elastic constants in VASP, 6 runs (99 atoms): 838 to 1,699 s each on 16 vCPUs (AMD EPYC, Intel Xeon).", "HSE06 levels in VASP, 4 runs (99 atoms): 261 to 386 s each on 16 vCPUs (AMD EPYC).", "r²SCAN optical spectrum in VASP, 4 runs (99 atoms): 525 to 1,465 s each on 16 vCPUs (AMD EPYC, Intel Xeon)."]}